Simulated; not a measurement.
{"fragment": "Ta(HF)(NH)F", "formula": "TaH2NF2", "face": "ε-TaN(10-11)", "about": "Part of a network of reactions for the thermal atomic layer deposition of TaN on itself. The slab was cut from the crystal at rev-vdW-DF2's lattice (a = 5.210, c = 2.913 Å), and is 9.2 Å thick, with its lowest 58% of atoms held and N outermost. In rev-vdW-DF2 it had the lowest surface energy of 12 endings with the film's own formula, of 4 low-index faces that aren't polar, each in its smallest cell. In rev-vdW-DF2's tests of this slab with Cl, CO and an adatom, a finer k-mesh than the energies' moved an energy of adsorption by up to 0.02 eV (0.7%), a wider cell (where the site was the same) by 0.006 eV (0.3%), and more held layers by 0.03 eV (1.1%), where the percentages are of those energies' mean size. Vibrations are taken on a rigid slab, so by the reduced mass the stretch of a bond to one of its N, other than H's, can be a quarter or more too low. The film is taken to be this form of the crystal, though it may grow in another, or be amorphous.", "method": "Plane-wave PAW DFT. rev-vdW-DF2 made the structures and vibrations, from starts that learned potentials proposed, and r²SCAN+rVV10, optB88-vdW and RPBE are single points on those structures. optB88-vdW is close kin to rev-vdW-DF2, so their agreement shows little, and RPBE has no dispersion, so it binds large fragments too weakly. A star marks what is adsorbed. Each fragment is alone in its cell on a clean face, where a film that grows is crowded and rough. Energies are electronic, with no zero-point energy unless they say so. The slab is Ta48N48, with its lowest 56 atoms held, in a cell of 1.12 nm² by 25 Å, with a dipole correction. Its k-mesh is 2×2 shifted for structures and 3×3 shifted for energies, which are extrapolated from a Gaussian smearing of 0.2 eV. Each energy had a search for lower electronic states. rev-vdW-DF2's also tested for a magnet, and the other methods have spin only where it found one. Free molecules and solids were relaxed in rev-vdW-DF2 too, in cells and meshes of their own, and each method has one cutoff for them and the slab. Atoms count as bonded within 1.22 times the sum of their covalent radii plus 0.1 Å, and hollows of different stacking aren't told apart. Wavenumbers are with the slab held still, so by the reduced mass the stretch of a bond to one of its atoms is too low, by up to about half where that atom is much the lighter.", "search": "The learned potential PET-MAD relaxed 112 starts, which were made by docking it at random sites. It then tried 64 changes to the lowest. Another learned potential relaxed 144 more starts. DFT relaxed 5 of the proposed structures.", "known_errors": ["Against 9 binding energies of H, O and small molecules on Ru, Rh and Ir, derived from measurements, the mean absolute error was 0.33 eV (29% of the mean size) in rev-vdW-DF2, 0.49 (43%) in r²SCAN+rVV10, 0.33 (29%) in optB88-vdW and 0.29 (25%) in RPBE. In rev-vdW-DF2, all of them were too strong. RPBE's error is mostly that of NH₃ and two alkanes, which it binds too weakly or not at all. In rev-vdW-DF2, 7 differences between them of over 0.2 eV (0.61 on average) were 25% off, and 100% had the right sign. So rev-vdW-DF2 missed our pass mark (0.2 eV and 25%, with differences under 50% off and 85% right in sign). Trends between faces are barely tested. No measured case had a halogen, a precursor or a large ligand, or was on Mo or a compound.", "In all 26 whole reactions that were checked against tabulated enthalpies (of metal halides, carbonyls and RuO₄), all four methods put the way from the gaseous precursor to the film too far uphill, by a mean 1.6 to 1.9 eV a molecule (47% to 57% of the mean size). Their spread doesn't show this error, and how it's shared among the steps is unknown.", "A random 75 early fragments were searched again, about three times as hard and from another seed. In rev-vdW-DF2 that found a state over 0.1 eV lower (3% of a mean formation energy) in 6 of them, by at most 0.8 eV. The larger ones among them had had about 50 to 65 starts on PET-MAD, where later ones have 112."], "first_starts_that_became_something_else_on_PET-MAD": {"Ta(NH)F2* + H*": 52, "TaH(NH)F2*": 11, "Ta(NH)F* + HF*": 10, "Ta(NH2)F2*": 6, "others": 10}, "formation_energy_eV": {"reaction": "Ta(solid) + 2 HF(g) + NH3(g) → Ta(HF)(NH)F* + 1.5 H2(g)", "rev-vdW-DF2": -3.75, "r²SCAN+rVV10": -4.04, "optB88-vdW": -3.96, "RPBE": -2.69, "range": "1.35 eV, 37% of their mean size (0.29 eV without RPBE)", "signs": "agree"}, "in_rev-vdW-DF2": {"bonded": "Ta to 2 N and 4 Ta; N to 2 Ta", "bonds_to_the_slab_Å": {"Ta1–N(s)": [1.97, 2.09], "Ta1–Ta(s)": [2.78, 3.16, 3.16, 3.44], "N5–Ta(s)": [2.19, 2.35]}, "own_bonds_Å": {"Ta1–F2": 2.43, "F2–H3": 1.03, "Ta1–F4": 1.89, "Ta1–N5": 2.03, "N5–H6": 1.02}, "bader_charge_e": 0.22, "bader_charges_e": {"Ta1": 2.22, "F2": -0.75, "H3": 0.48, "F4": -0.67, "N5": -1.44, "H6": 0.39}, "work_function_eV": {"clean": 4.28, "with_it": 4.34}, "d_band_centre_of_the_bonded_atoms_when_clean_eV": 0.95, "largest_move_of_a_slab_atom_Å": 0.22, "wavenumbers_cm-1": "62 71 110 124 135 171 181 192 295 427 536 567 630 658 691 715 2126 3423", "poses_and_their_eV_above_it_on_the_structures_mesh": [["Ta to 2 N and 4 Ta; N to 2 Ta", 0.0], ["Ta to 1 N and 4 Ta; N to 2 Ta", 0.09], ["Ta to 2 N and 4 Ta; N to 2 Ta", 0.28]], "structure_Å": "Ta1 0.00 0.00 1.07; F2 1.56 1.67 1.90; H3 1.89 2.31 1.17; F4 -0.83 0.44 2.71; N5 1.61 -1.21 0.88; H6 2.08 -1.74 1.62; Ta(s) -1.48 0.18 -1.27; Ta(s) 0.47 2.80 -0.88; Ta(s) 0.55 -2.50 -0.78; N(s) 0.61 0.74 -0.78; Ta(s) 2.74 0.06 -0.50; N(s) -1.07 -1.40 0.20"}, "run_times": ["a search for a fragment's poses with the learned potential PET-MAD (102 atoms): 665 s on 16 vCPUs (Intel Xeon).", "relaxations with a learned potential, and not DFT (102 atoms): 27 s on one shared H100.", "rev-vdW-DF2 relaxation of a slab, 6 runs (96 to 102 atoms): 72 to 1,340 s each on 16 vCPUs (AMD EPYC, Intel Xeon).", "rev-vdW-DF2 single point on a slab, with a search for lower electronic states, 4 runs (96 to 102 atoms): 51 to 1,028 s each on 16 vCPUs (AMD EPYC, Intel Xeon).", "r²SCAN+rVV10 single point on a slab, with a search for lower electronic states, 2 runs (96 to 102 atoms): 316 to 514 s each on 16 vCPUs (AMD EPYC, Intel Xeon).", "optB88-vdW single point on a slab, with a search for lower electronic states, 2 runs (96 to 102 atoms): 78 to 110 s each on 16 vCPUs (AMD EPYC).", "RPBE single point on a slab, with a search for lower electronic states, 2 runs (96 to 102 atoms): 90 to 153 s each on 16 vCPUs (AMD EPYC, Intel Xeon).", "rev-vdW-DF2 force constants of an adsorbate by finite differences in the DFT code (102 atoms): 725 s on 16 vCPUs (AMD EPYC)."]}